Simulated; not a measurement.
{"formula": "SrNiRhSb2", "space_group": "P4/nmm", "property": "electron–phonon coupling and superconductivity", "method": {"name": "An attempt at harmonic phonons and their coupling to the electrons by linear response in r²SCAN, without spin–orbit coupling, and then at the isotropic Eliashberg equations, with an assumed μ* of 0.13, the conventional value (arXiv:cond-mat/9604124), which we take at the phonons' root mean square energy", "program": "dft", "known_error": "In our tests on 39 superconductors it gave 0.3 to 5.5 times the measured transition temperature, and typically 1.3 times, on 20 its λ was typically 1.5 times the value inferred from experiment, and a few metals that hardly superconduct, or don't, got transitions of up to 12 K."}, "notes": ["The remaining notes are on the crystal's structure and ground state.", "The magnetic orders were compared without spin–orbit coupling, which is strong on Rh, and can change which is lowest."], "caution": "Some of these results are doubtful; see the notes after them.", "values": {"electron_phonon_coupling_lambda": null, "superconducting_temperature_K": null}, "structure": {"origin_choice": 2, "cell": {"a": 4.523, "c": 10.365}, "sites": [["Sr", "2c", 0.25, 0.25, 0.249], ["Ni", "2c", 0.25, 0.25, 0.6194], ["Rh", "2a", 0.75, 0.25, 0], ["Sb", "2b", 0.75, 0.25, 0.5], ["Sb", "2c", 0.25, 0.25, 0.8657]], "relaxed_in": "r²SCAN", "starting_structure": "a calculated one from the Open Quantum Materials Database"}, "ground_state": {"method": "r²SCAN", "program": "dft", "energy_above_hull_meV_per_atom": 0, "magnetic_order": "ferromagnetic", "kind_of_order_is_decided_in_this_method": false}, "notes_on_the_results": {"notes": ["No value is given. The ground state has moments, which a run in PBEsol didn't keep, and this calculation is of the crystal without them.", "The run's numbers follow all the same. They may be far off.", "The DFT code relaxed the crystal again in r²SCAN, where its volume is 0.1% smaller. Linear response gave its harmonic phonons and their coupling to the electrons, on a mesh that stands for a supercell 13 Å wide. The electrons' smearing of 0.4 eV, with which the phonons were calculated, can hide a weak charge-density wave. For the sums over the Fermi surface, the phonons and their coupling were interpolated onto a much denser mesh.", "Coupling: λ = 0.63, with 1.05 states per eV per atom at r²SCAN's Fermi level. The density of states is averaged over much less than 0.1 eV, and a mean over that range differs from it. The phonons that couple have a logarithmic mean of 10.7 meV and a root mean square of 13.9 meV, so λ⟨ω²⟩ = 122 meV². That product goes inversely as the mass of the atoms that move, so it weighs light atoms most, and compares the strength of scattering only between crystals of like masses. The highest phonon is 26.2 meV.", "Phonons under 11.8 meV give half of λ. By wavevector, the 39% of the zone that couples most strongly gives half. The three lowest of the 30 branches give 29%. By the atoms that move, Sr gives 0.12, Ni gives 0.09, Rh gives 0.16 and Sb gives 0.27.", "Transition: the isotropic Eliashberg equations give 2.1 K with an assumed repulsion of μ* = 0.13 at the phonons' root mean square energy, 3.1 K with 0.10 and 1.4 K with 0.16. McMillan's formula gives 2.4 K, and Allen and Dynes's 2.5 K.", "The anisotropic equations, which let the gap vary over the Fermi surface as it can in a clean crystal, and follow the density of states away from the Fermi level, give 2.5 K. At a quarter of that temperature, the middle 90% of the states at the Fermi level have gaps of 0.24 to 0.45 meV, a spread of 57% of their mean.", "The coupling makes the electrons 1 + λ = 1.63 times as heavy, and with that their heat capacity over the temperature is γ = 20.22 mJ/(mol K²) per formula unit. The bands alone give a plasma energy of E = 3.7 eV and a Fermi speed of v = 0.32 × 10⁶ m/s, in the mean over directions. Without defects, the London penetration depth is then ħc√(1 + λ)/E = 69 nm. Mitrović's fit gives a superconducting gap of Δ = 0.326 meV for the isotropic transition, and so a coherence length of ħv/(πΔ(1 + λ)) = 126 nm.", "With an eighth of the points on the mesh for the Fermi surface, λ comes out 6% higher, and the transition 0.4 K higher. The density of states on the mesh for the Fermi surface is 4% below the converged one, so λ is probably about as much too low. The figure that is given for the states at the Fermi level is the converged one, and not the mesh's. The phonons' own mesh wasn't refined. At q = (0, 0, 0.5), q = (0.5, 0, 0.5) and q = (0.5, 0.5, 0.5) in the reciprocal axes of the cell that is given, where a distortion would double the primitive cell, the phonons are merely interpolated, so an instability there could be missed.", "The Fermi level lies on a narrow peak, where the density of states is 63% above its mean over about 0.2 eV either way. The smeared phonons don't feel that peak, and scattering would wash it out, so λ may be too high. Spin fluctuations are left out, and if they are strong here they would lower the transition, or remove it.", "The remaining notes are on the crystal's structure and ground state.", "The magnetic order is undecided, since the lowest states are too close to rank with confidence. DFT often gives a metal weak moments that the real one lacks, so this one's may not be real."]}, "run_times": {"this_property": ["r²SCAN single point, 2 runs (10 atoms): 11 s (75 k-points) and 27 s (432 k-points) on 4 vCPUs (Intel Xeon).", "r²SCAN relaxation (10 atoms, 192 k-points, 5 steps): 12 s on 16 vCPUs (Intel Xeon).", "r²SCAN DFPT electron–phonon coupling with its ground state, Boltzmann resistivity and Eliashberg equations (10 atoms, 216 k-points, 8-point q-mesh, 4,096-point fine k- and q-mesh): 17 min on 60 vCPUs (AMD EPYC).", "Together these used 18 vCPU-hours."]}}